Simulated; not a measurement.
{"formula": "Rb2SmPuTe4", "space_group": "P2/m", "property": "magnetic ground state among collinear orders", "method": {"name": "r²SCAN+rVV10", "program": "our DFT code", "known_error": "On compounds of Ce, Yb and the actinides in our tests, it told rightly whether a magnet has a net moment or is an antiferromagnet in 29 of 41, and gave moments to 30 of 43 that have no magnetic order."}, "notes": ["The moments are spins alone, and a site's is that within a sphere whose radius is about 0.4 of its atom's shortest bond.", "The values with spin–orbit coupling rest on a further run, with no atom moved and the spins started along c. All the others leave it out. That run, and the one without it on the same k-points, are VASP's in r²SCAN, since our DFT code can't add it with our PAW files that hold 4f electrons in the core. VASP's hold them there too. A small change in an actinide's spin doesn't show that the coupling matters little.", "Sm is calculated as trivalent, with its 4f electrons held in the core, so their moment and levels are left out. Its PAW file is pslibrary's, regenerated with an added f projector that was set by agreement with VASP.", "Sm's empty 4f level may really lie below the conduction band, and narrow the gap.", "A partly filled 5f shell has several states in r²SCAN, and a calculation can end in one that is up to 0.1 eV per atom above the lowest, with another gap and another ranking of the magnetic orders.", "The moments on plutonium are the spins alone, without the orbital moment, which opposes the spin and is usually as large or larger. The real moments on plutonium, and their order, may be quite different, or they may vanish. With five 5f electrons plutonium's real moment is about 1 μB at most, and with six it is zero, so a larger spin here doesn't mean a larger real moment.", "With moments on an open 5f shell, the gap in r²SCAN+rVV10 was typically one to two thirds of HSE06's in our tests, both without spin–orbit coupling, which may narrow them.", "With spin–orbit coupling a gap in r²SCAN+rVV10 is usually too narrow, so it needn't be nearer the real one than the gap without.", "The ground state's values with spin–orbit coupling are our DFT code's without it, plus the changes that VASP finds in r²SCAN, since our DFT code can't add it with our PAW files that hold 4f electrons in the core."], "caution": "Some of these results are doubtful; see the notes after them.", "structure": {"cell": {"a": 7.966, "b": 4.572, "c": 8.81, "beta": 107.46}, "sites": [["Rb", "1a", 0, 0, 0], ["Rb", "1e", 0.5, 0.5, 0], ["Sm", "1f", 0, 0.5, 0.5], ["Pu", "1g", 0.5, 0, 0.5], ["Te", "2m", 0.2336, 0, 0.7052], ["Te", "2n", 0.2638, 0.5, 0.2955]], "relaxed_in": "r²SCAN+rVV10", "starting_structure": "a calculated one from the Alexandria database"}, "values": {"magnetic_order_without_4f_moments": "antiferromagnetic", "kind_of_order_is_decided_in_this_method": true, "net_moment_without_4f_moments_μB_per_formula_unit": 0.0, "site_moments_without_4f_moments_μB": {"Pu": [4.97, -4.97]}, "with_spin_orbit": {"sizes_of_spin_moments_without_4f_moments_μB": {"Pu": 4.8}}, "without_it_on_the_same_k_points": {"sizes_of_spin_moments_without_4f_moments_μB": {"Pu": 4.95}}, "list_of_orders": [{"order": "spins opposed in none of the Pu–Pu pairs at 4.61 Å, all at 7.91 Å and half at 8.81 Å", "energy_meV_per_magnetic_atom": -0.5}, {"order": "spins opposed in none of the Pu–Pu pairs at 4.61 Å, half at 7.91 Å and all at 8.81 Å", "energy_meV_per_magnetic_atom": -0.4}, {"order": "spins opposed in none of the Pu–Pu pairs at 4.61 Å, all at 7.91 Å and all at 8.81 Å", "energy_meV_per_magnetic_atom": -0.3}, {"order": "spins opposed in none of the Pu–Pu pairs at 4.61 Å, none at 7.91 Å and all at 8.81 Å", "energy_meV_per_magnetic_atom": -0.3}, {"order": "parallel spins", "energy_meV_per_magnetic_atom": 0}, {"order": "the ground state's order (spins opposed in all of the Pu–Pu pairs at 4.61 Å, all at 7.91 Å and none at 8.81 Å)", "energy_meV_per_magnetic_atom": 0.6}]}, "ground_state": {"method": "r²SCAN+rVV10", "program": "our DFT code", "energy_above_hull_meV_per_atom": 0}, "notes_on_the_results": {"notes": ["By their coarse meshes of k-points, the list's energies can be several meV off.", "Spins are opposed in all of the Pu–Pu pairs at 4.57 Å. The spins form alternating (110) layers, 3.9 Å apart.", "This is the lowest state found from 11 collinear starts. The list's distances and energies, per Pu, are from rougher runs with fewer k-points, on the structure relaxed from parallel spins. With the two compared states relaxed and with the full k-points, this state lies 3.1 meV per Pu below parallel spins. The order that is lowest in the list has no final run to set against this one, so the pattern of the opposed spins is in doubt. The list leaves out further states, from −0.2 up.", "The ground state's band edges weren't searched for again with spin–orbit coupling, so its gap with that may be too wide."]}}